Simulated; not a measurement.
{"series": "Knocking atoms off bare Al(110), then modified (added O: 2 in the cell, or 2.2 per nm²), along the normal", "what_changes": "the kicked atoms", "about": "These values are gathered from the members' own records, and the series may have further members that aren't given here. A pair of members is compared in the methods that have both. The methods disagree on it if two put it in opposite orders, each by more than any stated margin, and it's otherwise too close to tell if one is within that margin. Signs are counted likewise. A percentage is null where the mean size is within the margin. Agreement between methods doesn't show that they're right.", "quantities": [{"quantity": "the least kick that takes it off, in eV", "methods_and_checks": ["Molecular dynamics in r²SCAN in VASP, on few k-points, with each threshold found to within 3%. Where surfaces are compared, each has one site, chosen for its few bonds to the host, and beside a foreign atom if any is. It needn't be the easiest site. A group's atoms all get the same velocity, and the threshold for a recoil of just one of them could be quite different. A sample was searched again in other functionals. Three thresholds in r²SCAN were checked against electron-beam damage. A threshold's largest part is the energy to free an atom, which was checked by 24 elements' cohesive energies, without zero-point or spin–orbit terms. In r²SCAN those are a mean of 0.36 eV (6%) off, and the differences between elements 0.51 eV (25%), of which 94% have the right sign. The three thresholds meet the marks that were set beforehand, but those differences miss theirs, of 20%, so a comparison between elemental solids is rough."], "members": [{"member": "Al from atom 55, with 8 bonds to Al and O", "note": "It probably has to squeeze past another atom.", "r²SCAN": 8.29}, {"member": "AlO from atom 55, with 9 bonds to Al and O", "note": "Al leaves. It probably has to squeeze past another atom.", "r²SCAN": 8.2}, {"member": "O from atom 64, with 3 bonds to Al", "r²SCAN": 9.19}]}, {"quantity": "the frozen removal energy, in eV", "methods_and_checks": ["In VASP, on few k-points. The energy to take the kicked atoms far away with every atom frozen, theirs and the slab's, as single points on the r²SCAN structure. The slab and the free atoms are each neutral, and each the lowest that a few starting spins led to. The other methods start from r²SCAN's electronic states, and only rVV10 has long-range dispersion. Nothing relaxes, so it's more than a desorption energy. It can't be measured."], "members": [{"member": "Al from atom 55, with 8 bonds to Al and O", "r²SCAN": 5.37, "r²SCAN+rVV10": 5.56, "PBEsol": 5.57, "RPBE": 4.51}, {"member": "AlO from atom 55, with 9 bonds to Al and O", "r²SCAN": 7.34, "r²SCAN+rVV10": 7.58, "PBEsol": 7.36, "RPBE": 6.03}, {"member": "O from atom 64, with 3 bonds to Al", "r²SCAN": 7.39, "r²SCAN+rVV10": 7.46, "PBEsol": 7.73, "RPBE": 6.83}], "agreement": {"margin": 0.1, "all methods": {"on_each_member's_sign": {"agree": 3, "disagree": 0}, "on_each_pair's_order": {"agree": 2, "disagree": 1}}, "r²SCAN+rVV10 against r²SCAN": {"on_each_member's_sign": {"agree": 3, "disagree": 0}, "on_each_pair's_order": {"agree": 2, "disagree": 0, "too_close_to_tell": 1}, "mean_difference": 0.167, "mean_absolute_difference_as_percent_of_the_mean_size": 2.5, "mean_absolute_difference_in_changes_between_members_as_percent_of_their_mean_size": 8.4}, "PBEsol against r²SCAN": {"on_each_member's_sign": {"agree": 3, "disagree": 0}, "on_each_pair's_order": {"agree": 2, "disagree": 0, "too_close_to_tell": 1}, "mean_difference": 0.187, "mean_absolute_difference_as_percent_of_the_mean_size": 2.8, "mean_absolute_difference_in_changes_between_members_as_percent_of_their_mean_size": 15.8}, "RPBE against r²SCAN": {"on_each_member's_sign": {"agree": 3, "disagree": 0}, "on_each_pair's_order": {"agree": 2, "disagree": 0, "too_close_to_tell": 1}, "mean_difference": -0.91, "mean_absolute_difference_as_percent_of_the_mean_size": 13.6, "mean_absolute_difference_in_changes_between_members_as_percent_of_their_mean_size": 37.1}}}]}